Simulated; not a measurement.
{"formula": "C14H14CdN2O5S2", "space_group": "C2/c", "property": "relaxed structure and formation energy", "method": {"name": "r²SCAN+rVV10", "program": "dft", "known_error": "On molecular and organic crystals with hydrogen in our tests, none with a Hubbard U, it put 14 formation energies 0.1 eV per atom below their measured enthalpies, and made volumes 5% too small, on average. Its competing phases and elements may have used any of our builds. Put on one zero, their energies agreed within 0.13 meV per atom in nine of ten, but about one magnetic run in fifty ended in another state."}, "notes": ["The hull is built from a list of measured and predicted phases of these elements, in the same method. Most of those were relaxed by a learned potential and then loosely by DFT, which in a few left the potential's cell as it was.", "The formation energy leaves out zero-point energy, which matters with so much hydrogen.", "An organic compound can lie far above the hull and still keep, since its bonds change only over high barriers.", "The groups are judged by their atoms' distances, and leave out bonds to metals.", "A label such as H1 counts that element's sites, in the structure's order.", "The formation energy is relative to N₂ molecules, H₂ molecules, hcp Cd, graphite, O₂ molecules and orthorhombic S₈.", "Our list of phases has no other structure of this formula, so none was compared.", "The gap in r²SCAN+rVV10 is typically 20 to 30% too narrow, by our tests."], "structure": {"cell": {"a": 21.409, "b": 6.562, "c": 15.482, "beta": 133.46}, "sites": [["N", "8f", 0.0626, 0.2132, 0.1743], ["H", "8f", 0.045, 0.2496, 0.8132], ["H", "8f", 0.0616, 0.0961, 0.6505], ["H", "8f", 0.0694, 0.4746, 0.692], ["H", "8f", 0.1466, 0.0735, 0.5945], ["H", "8f", 0.154, 0.4233, 0.64], ["H", "8f", 0.2238, 0.041, 0.442], ["H", "8f", 0.255, 0.3832, 0.6442], ["Cd", "4e", 0, 0.1962, 0.25], ["C", "8f", 0.0838, 0.0495, 0.1471], ["C", "8f", 0.0876, 0.3964, 0.1695], ["C", "8f", 0.1318, 0.0616, 0.1179], ["C", "8f", 0.1354, 0.4239, 0.1404], ["C", "8f", 0.1452, 0.3831, 0.4547], ["C", "8f", 0.1601, 0.2528, 0.1159], ["C", "8f", 0.2296, 0.473, 0.5666], ["O", "4e", 0, 0.8429, 0.25], ["O", "8f", 0.086, 0.4964, 0.3713], ["O", "8f", 0.14, 0.1913, 0.4505], ["S", "8f", 0.2262, 0.2604, 0.088]], "relaxed_in": "r²SCAN+rVV10", "before_relaxation": {"source": "a measured one from the Crystallography Open Database", "space_group": "C2/c", "cell": {"a": 21.709, "b": 6.593, "c": 15.682, "beta": 132.81}, "sites": [["N", "8f", 0.0636, 0.2178, 0.1759], ["H", "8f", 0.038, 0.226, 0.797], ["H", "8f", 0.0685, 0.0715, 0.6522], ["H", "8f", 0.0728, 0.4891, 0.6861], ["H", "8f", 0.1454, 0.0476, 0.602], ["H", "8f", 0.1473, 0.4445, 0.634], ["H", "8f", 0.2336, 0.0488, 0.4444], ["H", "8f", 0.2414, 0.3961, 0.6258], ["Cd", "4e", 0, 0.2027, 0.25], ["C", "8f", 0.0855, 0.0562, 0.1497], ["C", "8f", 0.0878, 0.3964, 0.169], ["C", "8f", 0.1318, 0.0693, 0.1193], ["C", "8f", 0.1332, 0.4253, 0.1385], ["C", "8f", 0.1419, 0.3852, 0.4506], ["C", "8f", 0.1579, 0.2575, 0.1145], ["C", "8f", 0.2241, 0.472, 0.5595], ["O", "4e", 0, 0.8508, 0.25], ["O", "8f", 0.0852, 0.4998, 0.3706], ["O", "8f", 0.1351, 0.1964, 0.4439], ["S", "8f", 0.2221, 0.2642, 0.0846]]}}, "values": {"formation_energy_eV_per_atom": -0.327, "energy_above_hull_meV_per_atom": 204, "cohesive_energy_eV_per_atom": 4.85, "band_gap_eV": 3.31, "gap_is_direct": false, "least_direct_gap_eV": 3.36, "density_g_per_cm3": 1.96, "volume_Å3_per_atom": 10.39, "magnetic_order": "none", "covalent_groups_of_non_metals_per_formula_unit": {"C7H6NO2S": 2, "H2O": 1}, "dimensions_of_bonding": 1, "is_polar": false, "nearest_neighbours_Å": {"H–O": 0.98, "H–C": 1.08, "C–O": 1.26, "N–C": 1.34, "C–C": 1.38, "C–S": 1.74, "N–Cd": 2.31}, "neighbours": {"N": "2 C at 1.34 Å (118° apart) and 1 Cd at 2.31 Å", "H1": "1 O at 0.98 Å, facing 1 O at 1.81 Å (O–H···O 151°)", "H2, H3, H4, H5, H6 and H7": "1 C at 1.08 to 1.10 Å", "Cd": "2 N at 2.31 Å and 5 O (1 at 2.32, 2 at 2.41 and 2 at 2.46 Å) [distorted CdN₂O₅ pentagonal bipyramid]", "C1 and C2": "1 H at 1.08 to 1.09 Å, 1 N at 1.34 Å and 1 C at 1.38 Å (N–C–C 123°)", "C3 and C4": "1 H at 1.08 Å and 2 C at 1.38 to 1.40 Å (C–C–C 119°)", "C5": "2 O at 1.26 Å (123° apart) and 1 C at 1.52 Å", "C6": "2 C at 1.40 Å (118° apart) and 1 S at 1.74 Å", "C7": "2 H at 1.09 and 1.10 Å (106° apart), 1 C at 1.52 Å and 1 S at 1.79 Å (C–C–S 115°)", "O1": "2 H at 0.98 Å (103° apart) and 1 Cd at 2.32 Å", "O2 and O3": "1 C at 1.26 Å and 1 Cd at 2.41 to 2.46 Å (C–O–Cd 90 to 92°)", "S": "2 C at 1.74 and 1.79 Å (103° apart)"}, "lowest_mixture_of_other_formulas": [{"formula": "C", "share_of_atoms": 0.351}, {"formula": "(NH4)2CO3·H2O", "space_group": "Pnma", "share_of_atoms": 0.298, "formation_energy_eV_per_atom": -0.855, "structure_is_from": "OQMD"}, {"formula": "H2O", "space_group": "R-3", "share_of_atoms": 0.184, "formation_energy_eV_per_atom": -1.067, "structure_is_from": "the Materials Project"}, {"formula": "(NH4)2S5", "space_group": "P2_1/c", "share_of_atoms": 0.066, "formation_energy_eV_per_atom": -0.3, "structure_is_from": "the Materials Project"}, {"formula": "CdS", "space_group": "P6_3mc", "share_of_atoms": 0.053, "formation_energy_eV_per_atom": -0.786, "structure_is_from": "the Materials Project"}, {"formula": "(NH4)2S", "space_group": "Fm-3m", "share_of_atoms": 0.048, "formation_energy_eV_per_atom": -0.377, "structure_is_from": "OQMD"}], "energy_above_that_mixture_meV_per_atom": 204}, "measured": ["Measured at an unlisted temperature: a = 21.709 Å, b = 6.593 Å, c = 15.682 Å and β = 132.81° (Croitor et al., CrystEngComm, 2012; COD 7207722). The relaxed volume is 4.1% smaller. In the measured cell, the relaxed fractional coordinates put every atom but H within 0.10 Å of its measured place, and every H within 0.25 Å. A measured place of H is often rough, above all where it was found with X-rays, which hardly see H and put it too near the atom that it is bonded to."], "notes_on_the_results": {"notes": ["DFT reaches this structure both by itself and after a learned potential has taken the relaxation's first steps. No distortion of lower symmetry was looked for, except any that an order of spins or orbitals brings, so the crystal may be unstable against one.", "The strongest bonds, judged by their lengths, form chains, and the shortest contact between those is H–O at 1.81 Å. Between atoms other than H it is O–O at 2.71 Å.", "No moments survive from a start with parallel spins.", "The band gap is indirect, from a point near k = (0, 0.4, 0) to the zone-boundary point k = (1, 0, 0). The least direct gap lies at the zone-boundary point k = (1, 0, 0). Here k is in the reciprocal axes of the conventional cell."]}, "run_times": {"relaxation_and_ground_state": ["The learned potential PET-MAD, first guess at the structure, which DFT may not use (76 atoms): 39 s on 4 vCPUs (AMD EPYC).", "r²SCAN+rVV10 single point, 2 runs (76 atoms, 24 k-points, spin-polarised): 21 to 23 s each on 16 vCPUs (AMD EPYC).", "r²SCAN+rVV10 relaxation, 3 runs (76 atoms): from 20 s (48 k-points, 2 steps) to 52 s (24 k-points, 15 steps) on 16 vCPUs (AMD EPYC), summing to 93 s.", "r²SCAN+rVV10 single point with band energies, 3 runs (76 atoms, 24 k-points): from 20 s (bands at 15 k-points) to 29 s (bands at 60 k-points) on 16 vCPUs (AMD EPYC), summing to 76 s.", "Together these used 59 vCPU-minutes."]}}